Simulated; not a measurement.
{"formula": "Sr2Au6GeSi", "space_group": "Pmmn", "property": "Bader charges", "method": {"name": "r²SCAN, with Bader's analysis of the density", "program": "our DFT code", "known_error": "In our tests on over 100 crystals, our DFT code's and VASP's mean charges of an element differed by 0.01 e in the median, and by about 0.3 e at most, in perchlorates, where our DFT code's match a calculation with all the electrons."}, "notes": ["Sites are numbered by element in the order of the structure's list, and are given only where an element's atoms differ by 0.05 e or more.", "A Bader charge is not an oxidation state: in a salt it's usually smaller, and in an alloy it also counts how the atoms share the space.", "Our own script averages the atoms' charges, and gives any maximum of the density on a bond between two like atoms of a non-metal or metalloid to those atoms.", "Electrons between the atoms, as in an electride, count as an atom's unless the density has a maximum there.", "The values leave out spin–orbit coupling."], "values": {"mean_charges_e": {"Sr": 1.5, "Au": -0.73, "Ge": 0.33, "Si": 1.05}, "charges_of_unlike_sites_e": {"Au1": -0.65, "Au2": -0.84, "Au3": -0.71}, "mean_basin_volumes_Å3": {"Sr": 19.3, "Au": 26.5, "Ge": 16.0, "Si": 11.3}}, "structure": {"origin_choice": 2, "cell": {"a": 6.942, "b": 9.17, "c": 7.06}, "sites": [["Sr", "4e", 0.25, 0.5102, 0.2379], ["Au", "4e", 0.25, 0.5002, 0.7358], ["Au", "4f", 0.0511, 0.25, 0.5575], ["Au", "4f", 0.5471, 0.25, 0.092], ["Ge", "2a", 0.25, 0.25, 0.8975], ["Si", "2b", 0.25, 0.75, 0.6002]], "relaxed_in": "r²SCAN", "starting_structure": "a calculated one from the Alexandria database"}, "ground_state": {"method": "r²SCAN", "program": "our DFT code", "energy_above_hull_meV_per_atom": 33, "magnetic_order": "none"}, "run_times": {"this_property": ["Our DFT code, r²SCAN single point with Bader charges (20 atoms, 200 k-points): 32 s on 16 vCPUs (Intel Xeon)."]}}